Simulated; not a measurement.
{"formula": "CaAg2O4", "space_group": "I4_1/a", "property": "point defect", "of": {"defect": "La on Ca's site"}, "method": {"name": "r²SCAN supercell at one k-point, searched from several starting structures in PBEsol, corrected for its size, and set against HSE06's band edges", "program": "VASP 6.6.1, with our DFT code for the band edges and the permittivity, and pydefect 0.10.1 for the correction"}, "notes": ["Charges from +1 to −1 were calculated, in a supercell of 70 atoms whose images lie 10.1 Å apart. There, at one mean-value k-point, away from Γ, VASP relaxed ten defect structures with PBEsol, and then, with r²SCAN, the best at each charge that the defect held. A relaxation stops, often at its first step in the second functional, once it is predicted to gain under 4 meV more in the first or 8 meV in the second, and that gain is counted. One that runs out of steps may have up to 50 meV left. The size correction (after Kumagai and Oba) uses a static permittivity of 10.5 to 13.5 by axis.", "The remaining notes are on the crystal's structure and ground state.", "In our tests on oxides and fluorides of Cu or Ag that is beyond divalent, the gap in r²SCAN was typically 45 to 65% narrower than HSE06's, which may itself be too wide."], "caution": "Some of these results are doubtful; see the notes after them.", "structure": {"origin_choice": 2, "cell": {"a": 5.939, "c": 10.056}, "sites": [["Ag", "8c", 0, 0, 0], ["Ca", "4b", 0, 0.25, 0.625], ["O", "16f", 0.1488, 0.0456, 0.8233]], "relaxed_in": "r²SCAN", "starting_structure": "a calculated one from the Materials Project"}, "values": {"host_band_gap_eV": 2.48, "stable_charges": [1, 0], "further_charges_may_be_stable": true, "transition_levels": [{"charges": "+1/0", "above_valence_band_eV": null, "below_conduction_band_eV": null}], "formation_energy_with_fermi_level_at_valence_band_top_eV": {"+1": -2.13, "0": null}, "formation_energy_with_fermi_level_in_mid_gap_eV": -0.89, "growth_for_these_energies": {"chemical_potentials_from_elements_at_0_K_eV": {"La": -8.74, "Ca": -6.1}, "in_equilibrium_with": ["solid CaAgO₂ (structure by analogy)", "solid Ag₃O from the Materials Project", "solid La₂AgO₄ (structure by analogy)"]}, "unpaired_electrons": {"+1": 0, "0": 1}}, "ground_state": {"method": "r²SCAN", "program": "our DFT code", "energy_above_hull_meV_per_atom": 0, "magnetic_order": "none"}, "notes_on_the_results": {"notes": ["Aligned by the mean electrostatic potential, HSE06's valence-band top lies 0.92 eV below r²SCAN's, and its conduction-band bottom 0.26 eV above r²SCAN's, whose gap is 1.30 eV with the supercell's settings. Unless it is said below, a deep level stays put while those edges move, so its depth changes by that edge's shift.", "It isn't known whether the defect can turn negative.", "At a charge of +1, it has 8 O at 2.51 Å, where Ca had 8 O at 2.47 to 2.50 Å. At a charge of 0 the defect has the localised electron. 31% of its orbital is on one Ag, with 41% in all on four O nearby. The Ag's 4 bonds to O, of 2.00 Å, lengthen by 0.08 Å.", "By these energies the crystal can't form from O₂ at 1000 K and 1 bar (−1.10 eV for O), so the growth that needs the least of that gas is taken, whether or not it is the best.", "The following capture's numbers are only for information, and aren't settled, since the energy of one of its two charges isn't. At a charge of 0 the defect can capture a hole from the valence-band top, which frees 2.26 eV. The atoms then move, by 1.2 amu^½ Å in mass-weighted distance, and give 0.32 eV to phonons, so the emission peaks at 1.93 eV. Of that relaxation, 0.08 eV is the correction for the cell's size, mostly for the ions' polarisation beyond it. The motion and its forces are only those within the cell. By the forces that set off that motion, the phonons' mean energy is 53 meV, and so the Huang–Rhys factor is 6.0. That makes the band 0.31 eV wide at half its height in the cold, and 0.35 eV at 300 K. The two states' parabolas cross 2.9 eV up, which is the classical barrier to capture without light. Any error in HSE06's gap passes into these energies.", "Where La has a partly filled d or f shell, its levels are less sure, since r²SCAN misplaces such a shell. At a charge of −1 the extra electrons spread widely from each of the search's usual starting structures that settled in PBEsol, whose conduction band lies too low. So four distorted starting structures were relaxed again at a k-point where that band lies 0.23 eV higher. None gave a settled structure with those electrons localised in the gap. A DX centre isn't ruled out.", "At a charge of 0 the electron is loosely trapped. In our tests such ones came out up to 1.1 eV deeper than in HSE06, so that charge's energy and levels aren't settled.", "These numbers aren't settled, and are only for information. With the Fermi level at the valence-band top, the formation energy came out at 0.13 eV at a charge of 0. A localised carrier's energy is from an orbital of the distorted cell without it, and moves with its band edge from r²SCAN to HSE06. Counted from the valence-band top, the runs put the level (+1/0) at 2.26 eV.", "With the Fermi level less than 2.13 eV above the valence-band top its energy is below zero, so it would form until it had pushed the Fermi level back.", "Only the nearest neighbours are listed, so longer bonds may be left out. HSE06 often makes so wide a gap too narrow, by a few tenths of an eV or, in the widest, by over 2 eV, so levels may lie further from one edge or both than is given, and one just inside the true gap may be missed. The edges' error also passes into the formation energies of charged states, and of those with a shallow or localised carrier.", "The remaining notes are on the crystal's structure and ground state.", "Learned potentials relaxed some other structures of this formula and put them higher, and DFT didn't calculate them, so one may still be lower."], "on_the_method": {"known_error": "Twenty donors' levels were 0.15 eV from measured ones on average, but the seven deeper than 0.1 eV were 0.4 off and the worst 1.4; formation energies were 0.5 eV off for Schottky and Frenkel pairs, nearly all in halides, and a like calculation of neutral oxygen vacancies was 0.8 eV off."}}, "run_times": {"this_property": ["Our DFT code, r²SCAN single point (14 atoms, 4×4×4 k-mesh): 6 s on 4 vCPUs (Intel Xeon Platinum 8488C).", "Our DFT code, HSE06 single point with band energies (14 atoms, 5×5×5 k-mesh, bands at 2 k-points): 89 s on 16 vCPUs (Intel Xeon).", "Our DFT code, r²SCAN single point with band energies (14 atoms, 5×5×5 k-mesh, bands at 4 k-points): 15 s on 4 vCPUs (Intel Xeon).", "Our DFT code, r²SCAN DFPT Γ-point phonons, permittivity and Born charges with their ground state (14 atoms, 128 k-points, further k-points of its own for the field's response): 41 s on 16 vCPUs (AMD EPYC).", "pydefect, finite-size charge corrections, 13 runs: 2 to 4 s each on 4 vCPUs (AMD EPYC), summing to 40 s.", "Its runs, timed or not, include those on the perfect crystal, and any on an element, but not those behind its hull of competing phases."]}}